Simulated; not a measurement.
{"formula": "La3CrN5", "space_group": "I4/mcm", "property": "quasiparticle band gap", "method": {"name": "G₀W₀ from r²SCAN with the DFT code's correction for the incomplete basis and the self-energy's off-diagonal terms, without phonons or spin–orbit coupling, but for the values that name the coupling", "program": "The DFT code, with the basis correction and the off-diagonal terms from", "known_error": "In our tests on 28 compounds of Ti, V or Cr, G₀W₀ from r²SCAN with the basis correction and the self-energy's diagonal alone missed 9 measured band gaps by 0.3 eV on average (by 6% in the median) and by 0.9 at worst, and was too wide in 7 and too narrow in 2. It lay from 0.27 eV below to 2.61 eV above the 19 measured optical gaps, which excitons can lower, and differed from them by 32% in the median. Spin–orbit coupling was included in 24 of those tests."}, "notes": ["For the gap with spin–orbit coupling, each band edge is moved as the coupling moves it in r²SCAN.", "Coordinates of k are in the reciprocal axes of the conventional cell."], "caution": "Some of these results are doubtful; see the notes after them.", "structure": {"cell": {"a": 6.866, "c": 11.27}, "sites": [["La", "4a", 0, 0, 0.25], ["La", "8h", 0.1749, 0.6749, 0], ["Cr", "4b", 0, 0.5, 0.25], ["N", "4c", 0, 0, 0], ["N", "16l", 0.1412, 0.6412, 0.3428]], "relaxed_in": "r²SCAN", "starting_structure": "a calculated one from the Alexandria database"}, "values": {"band_gap_eV": 1.05, "gap_type": "indirect, but nearly direct", "valence_top_at": "zone-boundary point k = (0, 0, 1)", "conduction_bottom_at": "near k = (0, 0, 0.57)", "least_direct_gap_eV": 1.1, "least_direct_gap_at": "near k = (0, 0, 0.67)", "numerical_error_eV": 0.26, "quasiparticle_weight_at_valence_top": 0.73, "quasiparticle_weight_at_conduction_bottom": 0.76, "gap_between_the_same_states_in_r²SCAN_eV": 0.7, "gap_between_the_same_states_with_bare_exchange_eV": 8.3, "band_gap_with_spin_orbit_eV": 1.02, "least_direct_gap_with_spin_orbit_eV": 1.06}, "ground_state": {"method": "r²SCAN", "program": "dft", "energy_above_hull_meV_per_atom": 0, "band_gap_eV": 0.7, "magnetic_order": "none"}, "notes_on_the_results": {"notes": ["At their nearest, the two edges' k-points lie 0.24 Å⁻¹ apart.", "Other k-points, in another valley or along a flat band, lie so near an edge in energy that whether the gap is direct is too close to tell. Taken at face value, the valence band is 0.03 eV lower at a point near k = (0.25, 0.25, 1) than at the zone-boundary point k = (0, 0, 1).", "On 64 k-points, with the screening and the empty bands cut off at 100 eV, G₀W₀'s gap is an unconverged 1.08 eV between the two states that form the edges with the basis correction, but before the bands mix. Extrapolating the mesh, from 16 and 64 points, changes that by +0.01 eV. The DFT code's own correction for the incomplete basis, taken from two further runs on that finer mesh, one without it and one with it and with the program's own choice of bands and screening cutoff, changes it by −0.05 eV. The self-energy's off-diagonal terms, which let the bands mix, are from one more run on that mesh, with more bands, and change the gap by +0.01 eV. An edge lies between the mesh's points, where the correction is interpolated. The numerical error is about ±0.26 eV, mostly from the basis. The basis's share of that error isn't measured for this crystal, but is taken as 40% of the correction, and at least 0.25 eV. That of the mixing is taken as 1% of the gap.", "r²SCAN can mix the empty f levels of La with the d levels, which the off-diagonal terms can undo.", "The weights Z, the gaps between the same states and any remark on the bands' order are for the states before they mix.", "The compact d and f levels of Cr and La converge very slowly with the basis in GW, so where they form a band edge, the gap rests on the DFT code's correction for that basis, and may be off by a few tenths of an eV. Its accuracy isn't established for Cr, where the error may be larger.", "The quasiparticle equation is linearised, but for the off-diagonal terms' effect, which is the difference between its roots with and without them. The weights Z are from the runs without the basis correction.", "The DFT code gives the quasiparticle levels and their correction for the basis, and our own scripts extrapolate them in k-points and interpolate them onto a denser mesh of k-points."]}, "run_times": {"this_property": ["G₀W₀@r²SCAN quasiparticle energies with their ground state (18 atoms, 16 k-points, 675 bands, 100 eV screening cutoff): 45 s on 4 vCPUs (AMD EPYC).", "G₀W₀@r²SCAN quasiparticle energies with their ground state (18 atoms, 4×4×4 k-mesh, 675 bands, 100 eV screening cutoff): 1.9 min on 16 vCPUs (AMD EPYC).", "r²SCAN single point with band energies, 2 runs (18 atoms, 5×5×5 k-mesh): 14 s (bands at 5 k-points) and 14 s (bands at 3 k-points) on 4 vCPUs (AMD EPYC).", "G₀W₀@r²SCAN quasiparticle energies without the basis correction, with their ground state (18 atoms, 4×4×4 k-mesh, 675 bands, 100 eV screening cutoff): 12 min on 4 vCPUs (Intel Xeon).", "G₀W₀@r²SCAN quasiparticle energies with the basis correction, with their ground state (18 atoms, 4×4×4 k-mesh, 491 bands, 100 eV screening cutoff): 3.5 min on 4 vCPUs (Intel Xeon).", "G₀W₀@r²SCAN quasiparticle energies with the basis correction and off-diagonal terms, with their ground state (18 atoms, 4×4×4 k-mesh, 627 bands, 100 eV screening cutoff): 18 min on 4 vCPUs (Intel Xeon).", "r²SCAN+SOC single point with band energies (18 atoms, 75 k-points, with a search for the band edges over many further k-points): 23 s on 16 vCPUs (Intel Xeon).", "Together these used 3.0 vCPU-hours."]}}